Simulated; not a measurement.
{"formula": "SrBi2Ta2O9", "space_group": "Aea2", "property": "vacancy", "of": {"defect": "Bi vacancy", "charge": 0}, "method": {"name": "r²SCAN supercell, relaxed in a fixed cell", "program": "dft", "known_error": "In 25 pure metals the vacancy's energy was 0.3 eV from the measured one on average and up to 1.1 eV off, and five vacancies other than O's in compounds with a gap were 0.2 to 1.1 eV too low; no alloy or metallic compound was checked, and of magnetic compounds only two oxides, whose O vacancies were 0.3 and 0.9 eV too high."}, "notes": ["Only the neutral defect was calculated, though in a crystal with a gap a charged one may cost less.", "The values leave out spin–orbit coupling."], "values": {"formation_energy_with_its_atom_put_in_its_element_eV": null, "element_as": null, "change_of_net_moment_muB": null}, "structure": {"cell": {"a": 5.554, "b": 25.159, "c": 5.585}, "sites": [["Sr", "4a", 0, 0, 0], ["Bi", "8b", 0.0064, 0.2003, 0.1081], ["Ta", "8b", 0.0004, 0.0833, 0.5016], ["O", "4a", 0, 0, 0.4866], ["O", "8b", 0.0113, 0.158, 0.477], ["O", "8b", 0.2385, 0.424, 0.7305], ["O", "8b", 0.2406, 0.0744, 0.7507], ["O", "8b", 0.2455, 0.2501, 0.8035]], "relaxed_in": "r²SCAN", "starting_structure": "a calculated one from the Alexandria database"}, "ground_state": {"method": "r²SCAN", "program": "dft", "energy_above_hull_meV_per_atom": 5, "magnetic_order": "none"}, "notes_on_the_results": {"notes": ["Its energy isn't settled. Of the 74 atoms over 5.1 Å away, it moves 10 by more than the 0.5 Å that is allowed. The largest such move is Bi's 1.02 Å, so the supercell may be too small for it, or the crystal unstable. The crystal itself has a lower form, into which the defect lets it relax. With the atom put back, the supercell of 112 atoms relaxes to 5 meV per atom under the crystal, or 0.56 eV in all. There Bi has moved furthest, by 0.94 Å, and to within 0.1 Å the space group is Cmc2_1. In a supercell of 112 atoms that repeats every 11.2 Å, the calculation gave 6.04 eV for the vacancy, against rhombohedral Bi (space group R-3m). The vacancy is set against the supercell relaxed without it, which lies 0.56 eV under the undistorted crystal. The cell's net moment changed by 1.00 μB. A lone vacancy's energy in this crystal may be very different, so nothing here counts as a value. A learned potential (PET-OMat) gave DFT its first guess. Four further starting structures for DFT had a new bond between two of the vacancy's anions. One of those gave the lowest form. Its lead over the other forms may include the crystal's own gain.", "The remaining notes are on the crystal's structure and ground state.", "The crystal lies 5 meV per atom above another structure of this formula, a measured one (COD 1525918) in space group Cmc2_1.", "Without spin–orbit coupling, a wide gap in r²SCAN of an oxide of Bi is typically within about 10% of the measured edge of absorption."]}, "run_times": {"this_property": ["The learned potential PET-OMat, relaxations of a supercell with a vacancy (111 atoms, 1 defect position): 3.6 min on 16 vCPUs (Intel Xeon).", "r²SCAN relaxation in a fixed cell, 13 runs (5 k-points): from 82 s (112 atoms, 8 steps) to 3.8 min (111 atoms, spin-polarised, 6 steps) on 16 vCPUs (AMD EPYC), summing to 35 min.", "r²SCAN single point, 16 runs: from 62 s (111 atoms, 5 k-points, spin-polarised) to 3.1 min (111 atoms, 12 k-points, spin-polarised) on 16 vCPUs (AMD EPYC), summing to 25 min.", "r²SCAN single point, 2 runs (28 atoms): 28 s (20 k-points) and 47 s (48 k-points) on 4 vCPUs (AMD EPYC).", "Together these used 17 vCPU-hours.", "Its runs, timed or not, include those on the perfect crystal, but not any shared ones behind its element's energy."]}}